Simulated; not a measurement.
{"material": "amorphous SiO₂/largely crystalline HfO₂ with an oxide layer of 50% Mg and 50% Sm", "family": "dipole layers between amorphous silica and largely crystalline hafnia", "design": {"dopant": "Mg", "codopant": "Sm", "share": 50}, "added_cations_1e14_per_cm2": {"Mg": 3.63, "Sm": 3.63}, "method": "Learned potentials made this structure. NEP89 quenched the two films, and PET-MAD relaxed them, and then, with every mass set to 25 u, melted the middle of the stack at 5000 K, held it at 3200 K for 4.5 ps, cooled it to 1400 K in 9 ps and then to 100 K, and relaxed it. r²SCAN in our DFT code at 500 eV (PAW, Γ point, dipole correction) then relaxed it for up to 12 steps, towards 0.12 eV/Å. Atoms tagged 0 stayed where the potentials put them, and those tagged 2 moved as one body. The undoped stacks' and crystalline oxides' values were calculated beforehand in our DFT code, with the same PAW files. A threshold shift is the vacuum step of a blank, which is the same stack with a layer of HfO₂, less this stack's. The learned potential is poor for open 4f shells, so it melted Y in place of Sm, and only the DFT relaxation tells the two apart. There Sm is trivalent, with its 4f electrons held in the core, so their levels are left out of the gap.", "check_against_measurements": "This method missed its check: for six elements, differences between mean shifts were 0.32 V off, where 0.25 was allowed and predicting no change gives 0.44. That supports a large change's direction, and not its size. The other quantities are unchecked. No measured shift was compared for Sm.", "limits": "There is no silicon channel, gate metal or fixed charge, and the layer was put at the interface by hand. The potentials have no explicit long-range electrostatics. PET-MAD's energies favour large dipoles more than r²SCAN's do, so it probably exaggerates differences between layers. The slab's free faces can set its gap. The melt's height is fixed by an assumed volume for each oxide, which the added thickness mostly repeats.", "note": "This is one small glass. Its step scatters from glass to glass by 0.6 to 1.2 V, depending on the layer, so only the mean of many is a prediction. A state's shares are as our DFT code divides it among the atoms, and another division would give other shares.", "caution": "Some of these results are doubtful; see the notes after them.", "zero_of_the_shifts": "The blank only adds HfO₂ to HfO₂, which should shift nothing, yet its vacuum step lies 0.26 ± 0.05 V from that of the stack with no layer, for an unknown cause. So the zero of these shifts is unsure by about that much, and those from the blank were mostly more negative than the measured ones.", "threshold_shift_of_all_cells_V": {"mean": -0.436, "standard_error": 0.072, "cells": 128, "mean_from_the_stack_with_no_layer": -0.172}, "r2SCAN": {"vacuum_step_hafnia_less_silica_eV": -1.081, "slab_gap_eV": 4.149, "highest_filled_state_shares": {"O": 0.95, "Si": 0.0, "Hf": 0.03, "Mg": 0.0, "Sm": 0.01}, "lowest_empty_state_shares": {"O": 0.43, "Si": 0.0, "Hf": 0.5, "Mg": 0.03, "Sm": 0.03}, "threshold_shift_V": -0.347, "largest_force_left_eV_per_angstrom": 0.077, "dopants": {"Mg": {"effective_coordination_number": 4.46, "oxygen_bond_angstrom": 2.027, "share_of_its_oxygens_on_Si": 0.28, "share_of_its_oxygens_on_Hf": 0.83}, "Sm": {"effective_coordination_number": 5.61, "oxygen_bond_angstrom": 2.32, "share_of_its_oxygens_on_Si": 0.48, "share_of_its_oxygens_on_Hf": 0.64}}, "Si_O_Si_bridges": 42, "oxygens_on_one_Si": 12, "O_O_bonds": 0}, "structure_from_the_learned_potentials": {"cell_angstrom": [10.5, 10.5, 29.0], "elements": "O Si Si Si O O O Si O O O Si Si O Si O Si Si Si O Si O O Si O O O Si Si O O O O O Si O O Si O O Si O O O O Si O O Si O O O O Si O Si O O O Si Si O O Si O O O O O O O O O O O O O O O Hf O O O Hf O O O Hf O O Hf O Hf O O O O Hf O O O Hf O O Hf O O Hf Hf Hf O O O Hf O Hf O O O O O Hf Hf Hf Hf O O O Hf Hf O O Hf O O O Hf Hf Hf O Hf O O O O O Mg O O Sm Sm O O Mg O Mg Sm O Sm O Mg O", "tags": "001111000001101110010001101001100011101001111100110101001111100011011110122121111112121212212111211222211221211221212212121221111222122211212221111111111111111111", "positions_angstrom": [[3.377, 3.662, 6.11], [4.443, 4.417, 7.093], [6.992, 6.353, 9.317], [3.86, 0.254, 12.469], [8.001, 9.769, 12.185], [2.205, 7.492, 11.936], [4.053, 10.207, 8.558], [3.452, 9.07, 7.555], [10.32, 10.194, 5.923], [0.429, 7.787, 7.206], [9.6, 4.135, 7.421], [4.953, 7.133, 14.361], [4.941, 10.356, 9.876], [0.727, 4.237, 5.466], [5.805, 4.091, 15.138], [4.168, 9.778, 11.215], [0.654, 7.291, 11.485], [1.226, 7.245, 8.555], [0.24, 4.218, 8.54], [5.104, 1.333, 12.599], [5.361, 7.169, 7.038], [0.87, 9.965, 8.378], [9.397, 2.346, 5.432], [7.753, 0.067, 10.788], [0.726, 1.176, 10.321], [4.699, 8.564, 6.651], [4.916, 3.516, 11.342], [9.644, 3.925, 5.834], [10.428, 0.563, 9.053], [4.735, 6.892, 12.736], [9.031, 0.071, 9.778], [4.219, 6.012, 6.971], [7.773, 5.666, 8.065], [6.551, 6.678, 6.046], [1.021, 1.481, 11.869], [6.113, 5.13, 9.918], [10.128, 3.758, 9.94], [0.819, 9.331, 6.878], [4.581, 3.078, 14.846], [2.749, 7.837, 8.393], [1.814, 3.294, 6.312], [7.818, 6.97, 10.52], [2.638, 1.286, 12.03], [5.313, 5.681, 15.088], [3.946, 1.696, 17.552], [3.307, 6.33, 12.155], [6.019, 4.172, 6.701], [0.948, 5.666, 8.651], [5.704, 2.067, 11.271], [4.98, 1.47, 9.963], [9.992, 1.498, 7.8], [10.114, 8.089, 12.394], [1.41, 1.772, 5.902], [4.635, 4.571, 10.063], [2.364, 9.515, 6.427], [7.235, 5.285, 6.556], [2.77, 5.262, 13.201], [3.553, 10.278, 13.93], [0.586, 7.784, 9.944], [8.626, 4.104, 13.861], [10.338, 4.168, 11.486], [4.112, 3.984, 8.618], [5.928, 7.349, 8.566], [10.37, 1.303, 6.218], [0.298, 5.689, 11.598], [1.006, 3.137, 12.054], [1.483, 3.366, 7.91], [7.268, 1.644, 11.142], [6.49, 9.879, 9.974], [9.009, 3.776, 12.3], [3.576, 5.614, 10.689], [8.346, 4.826, 5.439], [8.367, 3.741, 18.69], [3.489, 5.424, 21.75], [10.488, 0.173, 21.747], [8.747, 8.321, 14.691], [6.987, 7.952, 21.56], [7.073, 1.508, 17.825], [5.152, 6.757, 19.864], [5.426, 0.223, 17.84], [1.946, 9.047, 18.516], [1.99, 2.229, 14.929], [5.692, 0.52, 15.641], [10.488, 3.95, 23.136], [10.202, 7.132, 17.615], [8.737, 2.657, 23.507], [7.108, 6.584, 18.007], [1.738, 1.287, 22.03], [9.372, 3.057, 14.871], [5.237, 7.909, 23.515], [3.489, 3.949, 23.133], [10.04, 1.765, 17.403], [5.24, 1.286, 22.03], [3.916, 9.761, 16.827], [3.295, 6.953, 17.725], [3.126, 4.29, 18.288], [3.487, 2.698, 21.546], [3.503, 0.91, 15.642], [1.718, 1.872, 19.763], [1.742, 5.097, 23.567], [3.488, 0.171, 21.744], [8.738, 6.542, 22.047], [1.737, 2.656, 23.5], [5.393, 3.89, 19.413], [2.389, 8.457, 16.424], [8.738, 10.353, 23.564], [10.489, 5.426, 21.754], [7.027, 8.082, 19.337], [10.487, 9.206, 23.142], [0.166, 1.372, 15.416], [8.626, 9.333, 19.284], [5.238, 2.655, 23.502], [10.481, 2.702, 21.549], [9.75, 6.824, 15.528], [5.239, 5.096, 23.565], [8.964, 5.633, 18.343], [10.479, 7.953, 21.561], [8.735, 7.91, 23.522], [8.928, 5.724, 13.896], [6.987, 2.7, 21.547], [1.532, 10.387, 15.899], [8.738, 1.29, 22.032], [6.905, 2.642, 19.489], [5.24, 6.538, 22.043], [6.99, 3.949, 23.135], [8.74, 6.805, 19.989], [8.802, 1.528, 19.926], [1.803, 6.838, 19.979], [7.162, 9.703, 15.35], [3.488, 9.205, 23.139], [6.99, 5.425, 21.752], [1.739, 10.352, 23.561], [10.421, 2.673, 19.302], [5.237, 10.352, 23.562], [1.735, 7.91, 23.514], [8.74, 5.098, 23.568], [3.485, 8.056, 19.44], [3.604, 2.702, 19.279], [6.988, 9.204, 23.141], [5.251, 1.339, 19.826], [1.738, 6.539, 22.044], [6.989, 0.172, 21.747], [3.486, 7.95, 21.558], [5.239, 9.217, 19.215], [1.079, 7.354, 15.348], [6.363, 3.951, 16.635], [8.621, 0.384, 18.156], [3.71, 7.726, 15.112], [0.25, 4.561, 18.851], [7.933, 7.455, 12.605], [0.057, 8.364, 19.419], [9.015, 5.139, 16.418], [0.222, 0.797, 13.075], [8.254, 3.209, 16.666], [7.045, 9.362, 17.263], [1.81, 5.647, 18.437], [5.106, 5.464, 17.924], [8.925, 0.28, 15.177], [3.11, 3.261, 13.3], [7.012, 3.884, 14.043], [9.63, 9.726, 13.416], [6.268, 8.108, 14.312]]}, "structure_after_r2SCAN": {"cell_angstrom": [10.5, 10.5, 29.0], "elements": "O Si Si Si O O O Si O O O Si Si O Si O Si Si Si O Si O O Si O O O Si Si O O O O O Si O O Si O O Si O O O O Si O O Si O O O O Si O Si O O O Si Si O O Si O O O O O O O O O O O O O O O Hf O O O Hf O O O Hf O O Hf O Hf O O O O Hf O O O Hf O O Hf O O Hf Hf Hf O O O Hf O Hf O O O O O Hf Hf Hf Hf O O O Hf Hf O O Hf O O O Hf Hf Hf O Hf O O O O O Mg O O Sm Sm O O Mg O Mg Sm O Sm O Mg O", "tags": "001111000001101110010001101001100011101001111100110101001111100011011110122121111112121212212111211222211221211221212212121221111222122211212221111111111111111111", "positions_angstrom": [[3.377, 3.662, 6.11], [4.443, 4.417, 7.093], [7.018, 6.382, 9.302], [3.903, 0.308, 12.444], [8.061, 9.853, 12.197], [2.274, 7.601, 11.836], [4.053, 10.207, 8.558], [3.452, 9.07, 7.555], [10.32, 10.194, 5.923], [0.429, 7.787, 7.206], [9.6, 4.135, 7.421], [5.048, 7.257, 14.292], [4.967, 10.368, 9.861], [0.727, 4.237, 5.466], [5.952, 4.208, 15.055], [4.211, 9.807, 11.211], [0.709, 7.351, 11.46], [1.226, 7.245, 8.555], [0.24, 4.218, 8.54], [5.157, 1.382, 12.552], [5.361, 7.169, 7.038], [0.87, 9.965, 8.378], [9.397, 2.346, 5.432], [7.783, 0.098, 10.781], [0.73, 1.202, 10.303], [4.699, 8.564, 6.651], [4.969, 3.538, 11.291], [9.644, 3.925, 5.834], [10.428, 0.563, 9.053], [4.823, 7.022, 12.659], [9.045, 0.055, 9.762], [4.219, 6.012, 6.971], [7.773, 5.666, 8.065], [6.551, 6.678, 6.046], [1.088, 1.538, 11.828], [6.138, 5.171, 9.923], [10.124, 3.777, 9.933], [0.819, 9.331, 6.878], [4.71, 3.199, 14.832], [2.749, 7.837, 8.393], [1.814, 3.294, 6.312], [7.879, 7.028, 10.45], [2.698, 1.326, 11.948], [5.454, 5.8, 14.979], [4.09, 1.854, 17.506], [3.374, 6.456, 12.12], [6.019, 4.172, 6.701], [0.948, 5.666, 8.651], [5.757, 2.095, 11.217], [5.021, 1.484, 9.922], [9.992, 1.498, 7.8], [10.188, 8.149, 12.384], [1.41, 1.772, 5.902], [4.663, 4.606, 10.04], [2.364, 9.515, 6.427], [7.235, 5.285, 6.556], [2.834, 5.46, 13.233], [3.603, 10.389, 13.922], [0.57, 7.813, 9.918], [8.725, 4.203, 13.812], [10.407, 4.23, 11.451], [4.112, 3.984, 8.618], [5.928, 7.349, 8.566], [10.37, 1.303, 6.218], [0.395, 5.74, 11.566], [1.077, 3.195, 11.99], [1.483, 3.366, 7.91], [7.32, 1.685, 11.086], [6.518, 9.894, 9.983], [9.08, 3.857, 12.26], [3.61, 5.639, 10.696], [8.346, 4.826, 5.439], [8.51, 3.937, 18.658], [3.666, 5.62, 21.7], [10.664, 0.369, 21.697], [8.83, 8.413, 14.704], [7.164, 8.148, 21.51], [7.221, 1.687, 17.76], [5.349, 6.936, 19.807], [5.577, 0.386, 17.786], [2.207, 9.294, 18.487], [2.1, 2.371, 14.882], [5.831, 0.708, 15.565], [10.666, 4.146, 23.086], [10.456, 7.271, 17.562], [8.914, 2.852, 23.457], [7.325, 6.787, 17.92], [1.915, 1.483, 21.98], [9.464, 3.168, 14.822], [5.414, 8.105, 23.465], [3.666, 4.145, 23.082], [10.184, 1.968, 17.348], [5.417, 1.482, 21.98], [4.09, 9.922, 16.724], [3.418, 7.14, 17.664], [3.232, 4.442, 18.249], [3.664, 2.894, 21.496], [3.667, 1.1, 15.597], [1.879, 2.043, 19.724], [1.919, 5.293, 23.516], [3.665, 0.367, 21.694], [8.915, 6.738, 21.997], [1.914, 2.852, 23.45], [5.548, 4.044, 19.331], [2.541, 8.634, 16.369], [8.915, 10.549, 23.514], [10.666, 5.622, 21.704], [7.184, 8.245, 19.284], [10.664, 9.402, 23.092], [0.305, 1.493, 15.38], [8.718, 9.551, 19.207], [5.415, 2.851, 23.452], [10.658, 2.898, 21.499], [9.93, 6.959, 15.478], [5.416, 5.292, 23.515], [9.157, 5.813, 18.307], [10.656, 8.149, 21.511], [8.912, 8.106, 23.472], [9.072, 5.806, 13.884], [7.164, 2.896, 21.497], [1.646, 10.551, 15.901], [8.914, 1.485, 21.982], [7.066, 2.804, 19.44], [5.417, 6.734, 21.993], [7.166, 4.144, 23.085], [8.905, 7.006, 19.936], [8.97, 1.71, 19.869], [1.989, 7.025, 19.93], [7.272, 9.86, 15.281], [3.665, 9.401, 23.089], [7.167, 5.621, 21.702], [1.916, 10.548, 23.511], [10.589, 2.851, 19.267], [5.414, 10.547, 23.512], [1.912, 8.106, 23.464], [8.917, 5.294, 23.518], [3.662, 8.221, 19.394], [3.763, 2.874, 19.228], [7.165, 9.4, 23.091], [5.42, 1.504, 19.772], [1.915, 6.735, 21.994], [7.166, 0.367, 21.697], [3.663, 8.145, 21.508], [5.402, 9.384, 19.151], [1.199, 7.616, 15.228], [6.583, 4.102, 16.518], [8.764, 0.577, 18.055], [3.818, 7.825, 15.065], [0.41, 4.739, 18.87], [7.939, 7.491, 12.594], [0.239, 8.641, 19.359], [9.272, 5.261, 16.404], [0.318, 0.872, 13.063], [8.458, 3.378, 16.649], [7.159, 9.535, 17.182], [1.939, 5.834, 18.375], [5.267, 5.642, 17.797], [9.067, 0.385, 15.165], [3.23, 3.398, 13.204], [7.101, 4.008, 13.906], [9.737, 9.788, 13.417], [6.332, 8.264, 14.264]]}, "notes_on_the_results": {"known_limit": "Where our DFT code holds a lanthanide's 4f shell in the core, it uses pslibrary's PAW files with an added f projector. That projector was set by agreement with VASP, so a repeat in VASP isn't wholly independent. "}, "run_times": ["melt and quench of 2 cells with the learned potential PET-MAD, 64 runs (162 atoms): 2,073 to 5,385 s each on 4 vCPUs (AMD EPYC, Intel Xeon).", "r²SCAN relaxation in our DFT code, 128 runs (162 atoms): 126 to 837 s each on 16 vCPUs (AMD EPYC, Intel Xeon).", "HSE06 single point in our DFT code, 4 runs (162 atoms): 454 to 574 s each on 16 vCPUs (AMD EPYC)."]}